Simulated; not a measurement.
{"material": "amorphous Si₅₁N₄₉ at 2.488 g/cm³", "family": "covalent amorphous films", "design": {"base": "Si", "second": "N", "second_percent": 49, "third": null, "third_percent": 0, "fourth": null, "fourth_percent": 0, "packing": 86}, "nominal_atomic_percent": {"N": 49.0, "Si": 51.0}, "method": "Learned potentials (NEPs) cooled 6 melts of about 100 atoms (starting temperature 3700 to 4300 K) at 6.5 to 27 K/ps, at the design's density. Of several coolings of each, the amorphous one of lowest energy was annealed by the learned potential PET-MAD. The amorphous ones were 6 from NEP89. r²SCAN+rVV10 then relaxed each glass's atoms at 0 K. Springs hindered gas molecules from forming while it was hot, and where there is Si they also hinder any O from bonding to C or H. The density is an input. So fast a quench leaves far more dangling bonds than a real film has, and the composition may really crystallise or unmix. VASP then calculated the cells in r²SCAN+rVV10 at one k-point, without spin. A cell counts as relaxed if no force is over 0.15 eV/Å. A learned potential proposes how the ions follow a strain or a field, and directions in which it slides are pinned. That can leave one cell's modulus a fifth too high. The moduli are Voigt's averages, an upper bound. Neighbours are counted within 0.4 Å of the sum of their covalent radii but not across four-membered rings, and their means are over the atoms other than hydrogen. The mean bond length averages each kind of bond's median, and leaves out bonds to hydrogen. The formation energy is from the elements' crystals and molecules, whose runs had their own cutoff and k-meshes, with no correction. The electrons' responses are plain r²SCAN's. The spectrum is of independent electrons on a finer mesh, with the empty bands raised by HSE06's shift. The index is at 633 nm, from ε∞ in a finite field, with that spectrum's dispersion. A defect's absorption can pull a cell's index below √ε∞.", "check_against_measurements": {"summary": "Against measurements on deposited films, at their measured densities, this method's mean error, and its root-mean-square error in a change, were: Young's modulus 15% high and 31% (9 cases, and 4 with no value); index 31% high and 76% (10 cases, and 7 with no value); dielectric constant κ 4% low and 23% (13 cases, and 1 with no value). Over amorphous materials of all sorts, they were 1% high and 2% for 50 bond lengths, and 1% high and 13% for 53 coordination numbers. The index did no better than predicting no change. No formation energy or thermal conductivity was compared.", "properties": {"Young's modulus": {"bar": "missed, with an error in a change of 31%, against a bar of 22% and 143% for predicting no change", "least_change_taken_as_resolved": "37%"}, "dielectric constant κ": {"bar": "missed, with an error in a change of 23%, against a bar of 15% and 40% for predicting no change", "least_change_taken_as_resolved": "27%"}, "mean bond length": {"bar": "missed, with an error in a change of 2.7% among films, against a bar of 2% and 22% for predicting no change", "least_change_taken_as_resolved": "4%"}, "mean coordination number": {"bar": "missed, with an error in a change of 13% (15% among films), against a bar of 10% and 69% for predicting no change", "least_change_taken_as_resolved": "17%"}}, "failed": {"refractive index": "an error in a change of 76%, against a bar of 3.5% and 18% for predicting no change"}}, "density_g_per_cm3": {"mean": 2.488, "standard_error": 0.0, "cells": 6}, "youngs_modulus_gpa": {"mean": 176.508, "standard_error": 3.121, "cells": 6}, "refractive_index": {"mean": 2.41, "standard_error": 0.061, "cells": 2}, "static_dielectric_constant": {"mean": 10.1, "standard_error": 0.15, "cells": 2}, "mean_coordination": {"mean": 3.44, "standard_error": 0.011, "cells": 6}, "mean_bond_length_angstrom": {"mean": 1.852, "standard_error": 0.005, "cells": 6}, "formation_energy_ev_per_atom": {"mean": -0.791, "standard_error": 0.01, "cells": 6}, "pressure_gpa": {"mean": -4.987, "standard_error": 1.09, "cells": 6}, "reuss_lower_bound_on_youngs_modulus_gpa": 171.649, "neighbours": {"N": {"Si": {"number": 3.003, "median_distance_angstrom": 1.758}}, "Si": {"N": {"number": 2.886, "median_distance_angstrom": 1.758}, "Si": {"number": 0.974, "median_distance_angstrom": 2.406}}}, "notes_on_the_results": {"remarks": ["Cell 1 gave no response to a field. Its ε∞ was very uneven or far too large, as a level in the gap can make it, and is left out.", "Cell 3 gave no response to a field. Its ε∞ was very uneven or far too large, as a level in the gap can make it, and is left out.", "The cells that count have small voids, as 3% of their volume lies over 2.5 Å from any atom.", "HSE06's highest filled and lowest empty levels at Γ, which may be a defect's, lie 0.66, 0.91, 0.74, 1.04 eV apart in the cells. It puts the six levels on each side of the gap 0.51 eV further apart, on average, than r²SCAN does.", "The cells' own indices are 2.473, 2.350.", "These cells' mean spectrum absorbs at the index's wavelength (α is about 40,000 cm⁻¹), so that figure is the real part."]}, "run_times": ["melt and quenches on learned NEPs in LAMMPS, and an anneal on PET-MAD-S 1.6, 6 runs (98 to 102 atoms): 2,853 to 3,122 s each on 4 vCPUs (Intel Xeon).", "r²SCAN+rVV10 relaxation in VASP, 6 runs (98 to 102 atoms): 451 to 1,208 s each on 16 vCPUs (AMD EPYC, Intel Xeon).", "r²SCAN response to a field in VASP, 4 runs (98 to 102 atoms): 1,047 to 1,929 s each on 16 vCPUs (AMD EPYC, Intel Xeon).", "r²SCAN response to a field in VASP (again, by damped steps, as the Born charges had missed their sum rule), 4 runs (98 to 102 atoms): 3,651 to 7,440 s each on 16 vCPUs (AMD EPYC, Intel Xeon).", "r²SCAN+rVV10 force constants in VASP, 4 runs (98 to 102 atoms): 629 to 1,520 s each on 16 vCPUs (AMD EPYC).", "r²SCAN+rVV10 elastic constants in VASP, 6 runs (98 to 102 atoms): 781 to 1,291 s each on 16 vCPUs (AMD EPYC, Intel Xeon).", "HSE06 levels in VASP, 4 runs (98 to 102 atoms): 107 to 195 s each on 16 vCPUs (AMD EPYC).", "r²SCAN optical spectrum in VASP, 4 runs (98 to 102 atoms): 475 to 552 s each on 16 vCPUs (AMD EPYC)."]}